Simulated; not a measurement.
{"formula": "C12H12CdN4O5S", "space_group": "P-1", "property": "refractive index and optical absorption", "method": {"name": "r²SCAN+rVV10 by independent particles, moved to HSE06's gap, without excitons, local fields, phonons or spin–orbit coupling", "program": "dft", "known_error": "In our tests on 54 crystals with direct gaps over 1.2 eV, it missed the refractive index measured below the gap by 3% on average, while Abbe numbers were about a quarter too high, and absorption near the edge was often only half the measured."}, "notes": ["Local fields would lower the index and the absorption most for light polarised perpendicular to its chains.", "The onsets share the error of HSE06's gap. In our tests on 150 semiconductors to which it gave 1 to 4 eV, HSE06 missed the measured gap by 0.3 eV on average, and was up to about 1 eV too narrow in ionic ones.", "Coordinates of k are in the reciprocal axes of the conventional cell.", "The remaining notes are on the crystal's structure and ground state.", "The gap in r²SCAN+rVV10 is typically 20 to 30% too narrow, by our tests."], "values": {"refractive_index_at_long_wavelengths": 1.74, "electronic_permittivity": 3.02, "refractive_index_at_589_nm": 1.78, "refractive_index_at_589_nm_by_polarisation": {"at 43° from a": 1.63, "at 35° from c": 1.83, "at 34° from b": 1.87}, "birefringence_at_long_wavelengths": 0.202, "birefringence_at_589_nm": 0.236, "abbe_number": 22, "onset_of_direct_absorption_at_1_per_μm_eV": 3.97, "onset_above_band_gap_eV": 0.16, "onset_of_direct_absorption_at_10_per_μm_eV": 4.2, "direct_absorption_at_589_nm_per_μm": 0, "efficiency_of_an_ideal_solar_cell_0.5_μm_thick_by_direct_absorption_percent": 0.1}, "structure": {"cell": {"a": 7.525, "b": 10.51, "c": 10.694, "alpha": 103.72, "beta": 101.75, "gamma": 107.35}, "sites": [["Cd", "2i", 0.2168, 0.1329, 0.2398], ["C", "2i", 0.0277, 0.156, 0.4944], ["C", "2i", 0.1965, 0.5387, 0.6404], ["C", "2i", 0.1969, 0.3448, 0.0995], ["C", "2i", 0.2303, 0.4863, 0.0863], ["C", "2i", 0.2581, 0.8745, 0.161], ["C", "2i", 0.2638, 0.733, 0.1162], ["C", "2i", 0.275, 0.2203, 0.6753], ["C", "2i", 0.3011, 0.5359, -0.009], ["C", "2i", 0.3221, 0.6767, 0.0088], ["C", "2i", 0.3408, 0.2227, 0.5652], ["C", "2i", 0.3178, 0.7692, 0.7268], ["C", "2i", 0.3877, 0.588, 0.6435], ["O", "2i", 0.1121, 0.9864, 0.8633], ["O", "2i", 0.1494, 0.3235, 0.2031], ["O", "2i", 0.2184, 0.9131, 0.2702], ["O", "2i", 0.2234, 0.2565, 0.0116], ["O", "2i", 0.2929, 0.9545, 0.0903], ["N", "2i", 0.0766, 0.1785, 0.6279], ["N", "2i", 0.1546, 0.6549, 0.6926], ["N", "2i", 0.185, 0.183, 0.4528], ["N", "2i", 0.4618, 0.7322, 0.6976], ["H", "2i", 0.0235, 0.8421, 0.3195], ["H", "2i", 0.0295, 0.6543, 0.7176], ["H", "2i", 0.121, 0.8827, 0.5686], ["H", "2i", 0.0895, 0.4338, 0.6069], ["H", "2i", 0.1462, 0.0862, 0.913], ["H", "2i", 0.1675, 0.9518, 0.9335], ["H", "2i", 0.3362, 0.4712, 0.9122], ["H", "2i", 0.3486, 0.2434, 0.7802], ["H", "2i", 0.3814, 0.7379, 0.9488], ["H", "2i", 0.3282, 0.8749, 0.7749], ["H", "2i", 0.477, 0.5304, 0.6132], ["H", "2i", 0.4877, 0.2493, 0.559], ["S", "2i", 0.1892, 0.6135, 0.1977]], "relaxed_in": "r²SCAN+rVV10", "starting_structure": "a measured one from the Crystallography Open Database"}, "ground_state": {"method": "r²SCAN+rVV10", "program": "dft", "energy_above_hull_meV_per_atom": 203, "magnetic_order": "none"}, "notes_on_the_results": {"notes": ["Every transition is moved up by 0.78 eV, which makes the least direct gap 3.81 eV, as in HSE06. That is also its band gap.", "The transition across r²SCAN+rVV10's least direct gap, at the zone-boundary point k = (0, 0, 0.5), is forbidden or nearly so: its Kane energy 2|p|²/m is under 0.01 eV. The first transition at that point whose mean Kane energy is 1 eV or more lies 0.76 eV higher.", "Some polarisation reaches 1 per μm at 3.93 eV, and at 4.16 eV all of them do, a spread of 0.23 eV. The first polarisation lies nearly perpendicular to the ac plane and the last at 39° from c, 58° apart.", "Up to 11 eV, the mean ε₂, smoothed by 0.1 eV, has 5 peaks, of which the lowest in energy and the most prominent are 2.7 at 4.4 eV, 1.0 at 5.5 eV, 2.6 at 6.2 eV and 2.5 at 7.8 eV.", "The remaining notes are on the crystal's structure and ground state.", "Its volume ends 5% smaller than in the measured structure from which it began. The calculation leaves out thermal and zero-point expansion."]}, "run_times": {"this_property": ["HSE06 single point with band energies (70 atoms, 12 k-points, bands at 6 k-points): 36 s on 32 vCPUs (AMD EPYC).", "r²SCAN+rVV10 single point with independent-particle optics (70 atoms, 36 k-points, 312 bands, k·p interpolation between the k-points): 1.9 min on 16 vCPUs (AMD EPYC).", "r²SCAN+rVV10 single point with independent-particle optics (70 atoms, 36 k-points, 1 k-point for the optics, 100 empty bands): 59 s on 16 vCPUs (AMD EPYC).", "Together these used 65 vCPU-minutes."]}}